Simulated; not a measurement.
{"formula": "BaPb3Cl8", "space_group": "I4/mmm", "property": "spin–orbit splittings at the band edges", "method": {"name": "r²SCAN with spin–orbit coupling", "program": "dft", "known_error": "In our tests on 11 semiconductors with no atom heavier than tellurium, r²SCAN's split-off energies were typically 5% under the measured ones (in Carrier and Wei, arXiv:cond-mat/0403409), while its gaps are usually too narrow, and its spin splittings have had only one test against measurement (Sakano et al., arXiv:1205.3005)."}, "notes": ["The bands, and so the gap, were made self-consistent with spin–orbit coupling, with no atom moved.", "The crystal has an inversion, which with time reversal keeps every level twofold, so no band's spins are split.", "Coordinates of k are in the reciprocal axes of the conventional cell.", "The remaining notes are on the crystal's structure and ground state.", "Without spin–orbit coupling, the gap in r²SCAN+rVV10 of a halide of Tl or Pb is typically about 10% too narrow.", "With spin–orbit coupling a gap in r²SCAN+rVV10 is usually too narrow, so it needn't be nearer the real one than the gap without."], "values": {"r²SCAN_gap_without_the_coupling_eV": 3.73, "r²SCAN_gap_with_the_coupling_eV": 3.25, "valence_top_at": "zone-boundary point k = (0.5, 0.5, 0)", "conduction_bottom_at": "zone-boundary point k = (0, 0, 1)", "valence_spin_splitting_meV": 0, "valence_spin_splitting_coefficient_α_eV_Å": 0, "conduction_spin_splitting_meV": 0, "conduction_spin_splitting_coefficient_α_eV_Å": 0}, "structure": {"cell": {"a": 7.043, "c": 14.073}, "sites": [["Ba", "2a", 0, 0, 0], ["Pb", "2b", 0, 0, 0.5], ["Pb", "4d", 0, 0.5, 0.25], ["Cl", "16m", 0.2443, 0.2443, 0.3723]], "relaxed_in": "r²SCAN+rVV10", "starting_structure": "a calculated one, made by putting other elements into a structure from the Materials Project or the Crystallography Open Database and relaxing it with the learned potential PET-OMat"}, "ground_state": {"method": "r²SCAN+rVV10", "program": "dft", "energy_above_hull_meV_per_atom": 35, "magnetic_order": "none"}, "notes_on_the_results": {"notes": ["Without the coupling, neither edge is a threefold level that lies clear of the other bands, so no split-off energy is given."]}, "run_times": {"this_property": ["r²SCAN single point, 2 runs (12 atoms): 8 s (32 k-points) and 14 s (147 k-points) on 4 vCPUs (Intel Xeon).", "r²SCAN single point with band energies, 3 runs (12 atoms, 32 k-points): from 13 s (bands at 10 k-points) to 20 s (bands at 42 k-points) on 4 vCPUs (Intel Xeon), summing to 49 s.", "r²SCAN+SOC single point with band energies (12 atoms, 32 k-points, with a search for the band edges over many further k-points): 18 s on 16 vCPUs (Intel Xeon).", "Together these used 9.5 vCPU-minutes."]}}